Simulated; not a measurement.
{"formula": "Zr6CoRh5", "space_group": "Immm", "property": "magnetic ground state among collinear orders", "method": {"name": "r²SCAN", "program": "dft", "known_error": "On metals of V to Ni other than oxides and halides in our tests, it told rightly whether a magnet has a net moment or is an antiferromagnet in 82 of 96, made strong magnets' net moments 14% too large on average, and gave moments to 13 of 22 that have no magnetic order. Its competing phases and elements may have used any of our builds. Put on one zero, their energies agreed within 0.13 meV per atom in nine of ten, but about one magnetic run in fifty ended in another state."}, "notes": ["The moments are spins alone, and a site's is that within a sphere whose radius is about 0.4 of its atom's shortest bond.", "A label such as Rh1 counts that element's sites, in the structure's order.", "r²SCAN puts the magnetic metals Cr, Fe and Co too low in energy beside many of their compounds, so one that has been made can seem unstable, most of all where that element is among its competing phases.", "Plain r²SCAN's moments in the antiferromagnetic metals that we tested were about right where the measured ones are large, but 1 to 2 μB too high where those are about 2 μB or less. Plain r²SCAN also gives moments, small or large, to many metals that have no magnetic order."], "caution": "Some of these results are doubtful; see the notes after them.", "values": {"magnetic_order": "antiferromagnetic", "kind_of_order_is_decided_in_this_method": true, "net_moment_μB_per_formula_unit": 0.0, "site_moments_μB": {"Co": [1.68, -1.68], "Rh1": [0.26, -0.26], "Rh2": [0.04, -0.04], "Rh3": [0.11, -0.11]}, "list_of_orders": [{"order": "the ground state's order (spins opposed in none of the Co–Co pairs at 4.63 Å, none at 6.46 Å and all at 8.07 Å)", "energy_meV_per_magnetic_atom": -5.2}, {"order": "parallel spins", "energy_meV_per_magnetic_atom": 0}, {"order": "spins opposed in none of the Co–Co pairs at 4.63 Å, all at 6.46 Å and half at 8.07 Å", "energy_meV_per_magnetic_atom": 11.5}, {"order": "spins opposed in all of the Co–Co pairs at 4.63 Å, none at 6.46 Å and half at 8.07 Å", "energy_meV_per_magnetic_atom": 12.6}]}, "structure": {"cell": {"a": 4.623, "b": 6.51, "c": 13.992}, "sites": [["Zr", "4g", 0, 0.2492, 0], ["Zr", "8l", 0, 0.2502, 0.3351], ["Co", "2b", 0, 0.5, 0.5], ["Rh", "2c", 0.5, 0.5, 0], ["Rh", "4i", 0, 0, 0.1613], ["Rh", "4j", 0.5, 0, 0.3262]], "relaxed_in": "r²SCAN", "starting_structure": "a calculated one from the Alexandria database"}, "ground_state": {"method": "r²SCAN", "program": "dft", "energy_above_hull_meV_per_atom": 63}, "notes_on_the_results": {"notes": ["By their coarse meshes of k-points, the list's energies can be several meV off.", "Spins are parallel out to 7.98 Å, and opposed in all of the Co–Co pairs at 8.06 Å and in none at 9.25 Å. The spins form alternating (001) layers, 7.0 Å apart.", "This is the lowest state found from seven collinear starts. The list's distances and energies, per Co, are from rougher runs with fewer k-points, on the structure relaxed from parallel spins. With the two compared states relaxed and with the full k-points, this state lies 5.6 meV per Co below parallel spins. The list leaves out further states, from +17.9 up."]}}